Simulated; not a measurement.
{"formula": "As3SeI7", "space_group": "Cm", "property": "relaxed structure and formation energy", "method": {"name": "r²SCAN+rVV10", "program": "dft", "known_error": "On layered crystals in our tests, it missed measured formation enthalpies by 0.08 eV per atom and volumes by 1.9% on average. Its competing phases and elements may have used any of our builds. Put on one zero, their energies agreed within 0.13 meV per atom in nine of ten, but about one magnetic run in fifty ended in another state."}, "notes": ["The values with spin–orbit coupling rest on a further run, with no atom moved. All the others leave it out.", "The hull is built from a list of measured and predicted phases of these elements, in the same method. Most of those were relaxed by a learned potential and then loosely by DFT, which in a few left the potential's cell as it was.", "A label such as As1 counts that element's sites, in the structure's order.", "Our list of phases has no other structure of this formula, so none was compared.", "The gap of a halide in r²SCAN+rVV10 is typically 25 to 35% too narrow, by our tests.", "With spin–orbit coupling a gap in r²SCAN+rVV10 is usually too narrow, so it needn't be nearer the real one than the gap without."], "structure": {"cell": {"a": 14.154, "b": 8.08, "c": 9.731, "beta": 136.38}, "sites": [["As", "2a", 0, 0, 0], ["As", "4b", 0.2402, 0.2647, 0.9491], ["Se", "2a", 0.9201, 0, 0.1691], ["I", "2a", 0.0144, 0, 0.6966], ["I", "2a", 0.4327, 0, 0.2028], ["I", "2a", 0.5228, 0, 0.7126], ["I", "4b", 0.1833, 0.2459, 0.2211], ["I", "4b", 0.2635, 0.2481, 0.702]], "relaxed_in": "r²SCAN+rVV10", "before_relaxation": {"source": "a calculated one from the Alexandria database", "space_group": "Cm", "cell": {"a": 14.314, "b": 8.222, "c": 10.209, "beta": 133.51}, "sites": [["As", "2a", 0, 0, 0], ["As", "4b", 0.2455, 0.2654, 0.9629], ["Se", "2a", 0.9135, 0, 0.1591], ["I", "2a", 0.0346, 0, 0.7336], ["I", "2a", 0.4257, 0, 0.1939], ["I", "2a", 0.5418, 0, 0.7408], ["I", "4b", 0.1766, 0.2432, 0.2065], ["I", "4b", 0.2839, 0.2504, 0.7382]]}}, "values": {"formation_energy_eV_per_atom": -0.174, "energy_above_hull_meV_per_atom": 20, "cohesive_energy_eV_per_atom": 2.18, "band_gap_eV": 1.6, "gap_is_direct": false, "least_direct_gap_eV": 1.7, "density_g_per_cm3": 5.16, "volume_Å3_per_atom": 34.9, "magnetic_order": "none", "formation_energy_with_spin_orbit_eV_per_atom": -0.168, "band_gap_with_spin_orbit_eV": 1.38, "least_direct_gap_with_spin_orbit_eV": 1.49, "dimensions_of_bonding": 2, "is_polar": true, "nearest_neighbours_Å": {"As–Se": 2.58, "As–I": 2.66}, "neighbours": {"As1": "1 Se at 2.58 Å and 5 I (2 at 2.69, 1 at 3.10 and 2 at 3.11 Å)", "As2": "1 Se at 2.61 Å and 4 I at 2.66 to 3.08 Å [AsSeI₄ square pyramid]", "Se": "3 As (1 at 2.58 and 2 at 2.61 Å)", "I1": "3 As (2 at 3.08 and 1 at 3.10 Å)", "I2 and I3": "2 As at 2.85 to 2.89 Å (84 to 95° apart)", "I4": "1 As at 2.69 Å", "I5": "2 As at 2.66 and 3.11 Å (83° apart)"}, "lowest_mixture_of_other_formulas": [{"formula": "AsI3", "space_group": "R-3", "share_of_atoms": 0.727, "formation_energy_eV_per_atom": -0.198, "structure_is_from": "the Materials Project"}, {"formula": "AsSeI", "space_group": "P2_1/c", "share_of_atoms": 0.273, "formation_energy_eV_per_atom": -0.185, "structure_is_from": "the Materials Project"}], "energy_above_that_mixture_meV_per_atom": 20}, "notes_on_the_results": {"notes": ["DFT reaches this structure both by itself and after a learned potential has taken the relaxation's first steps. No distortion of lower symmetry was looked for, except any that an order of spins or orbitals brings, so the crystal may be unstable against one.", "Through its 1 Se and 5 I, As1 shares edges with 2 As, and corners with 2 As (As–I–As 89°). Through its 1 Se and 4 I, As2 shares edges with 3 As, and a corner with 1 As (As–I–As 89°).", "The strongest bonds, judged by their lengths, form layers, and the shortest contact between those is I–I at 3.94 Å.", "The formation energy is relative to grey As, trigonal Se and solid I₂.", "No moments survive from a start with parallel spins.", "The band gap is indirect, from a point near k = (0, 0.65, 0) to the zone-boundary point k = (0, 0, 0.5). The least direct gap lies at the zone-boundary point k = (0, 0, 0.5). Here k is in the reciprocal axes of the conventional cell."]}, "run_times": {"relaxation_and_ground_state": ["The learned potential PET-MAD, first guess at the structure, which DFT may not use (11 atoms): 14 s on 4 vCPUs (Intel Xeon).", "r²SCAN+rVV10 single point, 3 runs (11 atoms): from 23 s (18 k-points) to 33 s (3×3×3 k-mesh, spin-polarised) on 4 vCPUs (Intel Xeon), summing to 87 s.", "r²SCAN+rVV10 relaxation, 2 runs (11 atoms): 17 s (96 k-points, 5 steps) and 33 s (3×3×3 k-mesh, 10 steps) on 16 vCPUs.", "r²SCAN+rVV10 relaxation, 3 runs (11 atoms): from 13 s (18 k-points, 2 steps) to 29 s (16 k-points, 7 steps) on 4 vCPUs (Intel Xeon), summing to 70 s.", "r²SCAN+rVV10 single point with band energies, 2 runs (11 atoms, 3×3×3 k-mesh): 25 s (bands at 44 k-points) and 26 s (bands at 77 k-points) on 16 vCPUs (Intel Xeon).", "r²SCAN+rVV10+SOC single point with band energies, 2 runs (11 atoms, 18 k-points): 36 s (bands at 12 k-points) and 82 s (with a search for the band edges over many further k-points) on 16 vCPUs (Intel Xeon).", "Together these used 70 vCPU-minutes."]}}